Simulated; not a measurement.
{"formula": "Ba4PbZr3O12", "space_group": "Im-3m", "property": "Bader charges", "method": {"name": "r²SCAN, with Bader's analysis of the density", "program": "our DFT code", "known_error": "In our tests on over 100 crystals, our DFT code's and VASP's mean charges of an element differed by 0.01 e in the median, and by about 0.3 e at most, in perchlorates, where our DFT code's match a calculation with all the electrons."}, "notes": ["Sites are numbered by element in the order of the structure's list, and are given only where an element's atoms differ by 0.05 e or more.", "A Bader charge is not an oxidation state: in a salt it's usually smaller, and in an alloy it also counts how the atoms share the space.", "Our own script averages the atoms' charges, and gives any maximum of the density on a bond between two like atoms of a non-metal or metalloid to those atoms.", "The values leave out spin–orbit coupling.", "The remaining notes are on the crystal's structure and ground state.", "The gap in r²SCAN is typically 20 to 30% too narrow, by our tests."], "values": {"mean_charges_e": {"Ba": 1.59, "Pb": 2.17, "Zr": 2.64, "O": -1.37}, "charges_of_unlike_sites_e": {"O1": -1.41, "O2": -1.33}, "mean_basin_volumes_Å3": {"Ba": 22.8, "Pb": 12.8, "Zr": 9.9, "O": 14.0}}, "structure": {"cell": {"a": 8.445}, "sites": [["Ba", "8c", 0.25, 0.25, 0.25], ["Pb", "2a", 0, 0, 0], ["Zr", "6b", 0, 0.5, 0.5], ["O", "12d", 0.25, 0, 0.5], ["O", "12e", 0.2546, 0, 0]], "relaxed_in": "r²SCAN", "starting_structure": "a calculated one from the Alexandria database"}, "ground_state": {"method": "r²SCAN", "program": "our DFT code", "energy_above_hull_meV_per_atom": 1, "magnetic_order": "none"}, "run_times": {"this_property": ["Our DFT code, r²SCAN single point with Bader charges (20 atoms, 5×5×5 k-mesh): 24 s on 4 vCPUs (Intel Xeon)."]}}